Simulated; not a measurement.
{"formula": "Ca4Pd", "space_group": "Ibam", "property": "optical response and colour of a metal", "method": {"name": "r²SCAN", "program": "dft", "known_error": "In our tests on 21 metals, its reflectance near 633 nm missed the measured one by 4 percentage points in the median, but by 19 to 28 in copper, TiN and AuAl₂, and in an earlier test by 38 in VN."}, "notes": ["The spectrum is that of independent particles, without local fields or spin–orbit coupling. The free electrons' damping isn't calculated, but taken as 0.1 eV. The transitions between bands are smeared by 0.1 eV, and their lifetimes, which would smooth peaks and dips, are left out.", "A reflectance is a flat surface's at normal incidence, and the colour is that of its mirror reflection in daylight. They and ε are means over polarisations. The film is free-standing and has that mean ε, and the sunlight is AM1.5G. The sphere is far smaller than the wavelength, and a value for a range is a mean over photon energy.", "The lowest plasmon is taken as the first energy at which ε₁ rises through zero with an ε₂ under 2, or under 5 if that zero is sharp. The strongest peak of energy loss can lie far higher. Over 8 eV ε₁ often grazes zero, so the plasmon can be many eV wide, and another zero could have counted. Its energy hasn't been tested against measurement."], "structure": {"cell": {"a": 7.302, "b": 14.609, "c": 6.507}, "sites": [["Ca", "8j", 0.15, 0.1664, 0], ["Ca", "8j", 0.1907, 0.4249, 0], ["Pd", "4a", 0, 0, 0.25]], "relaxed_in": "r²SCAN", "starting_structure": "a calculated one from the Alexandria database"}, "values": {"unscreened_plasma_energy_of_free_electrons_eV": 3.24, "least_unscreened_plasma_energy_over_polarisations_eV": 2.77, "polarisation_of_plasmon_and_onset": "along c", "lowest_plasmon_eV": 8.51, "interband_onset_eV": null, "reflectance_percent": {"450 nm": 55, "550 nm": 73, "633 nm": 79, "650 nm": 80}, "permittivity_at_633_nm": {"ε1": -8.6, "ε2": 3.6}, "interband_ε2": {"0.5 eV": 97, "0.75 eV": 49, "1 eV": 24, "1.25 eV": 13, "1.5 eV": 7.9, "2 eV": 3.3, "3 eV": 1.9, "5 eV": 2.9}, "plasmonic_quality_−ε1/ε2_at_633_nm": 2.4, "colour_CIELAB": {"L*": 88, "a*": -1, "b*": 15, "C*": 15}, "sunlight_absorbed_by_an_opaque_piece_percent": 26, "daylight_through_a_10_nm_film_percent": 67, "width_of_hyperbolic_range_eV": 0.0, "absorption_of_a_small_sphere_in_water_um2_per_um3": {"400 to 700 nm": 70, "700 to 1350 nm": 4.6}, "mean_interband_ε2_from_800_to_2500_nm": 33}, "ground_state": {"method": "r²SCAN", "program": "dft", "energy_above_hull_meV_per_atom": 47, "magnetic_order": "none"}, "notes_on_the_results": {"notes": ["The free electrons' plasma energy is 3.24 eV (3.2 along a, 2.8 along b and 3.7 along c). The plasmon is given for light polarised along c, where the crystal conducts best. That polarisation's ε₁ first rises through zero at 3.93 eV, but with an ε₂ of 2.0 that is too damped to count as a plasmon. With such a loss a zero counts only if its width is under a fifth of its energy, and this one's width is 2.63 eV. The lowest zero that is sharp, or has little loss, is the plasmon at 8.51 eV. By axis, the lowest plasmons are: 3.14 eV along a, none under 8 eV (a zero at 0.34 eV is too damped) along b and none under 8 eV (a zero at 3.93 eV is too damped) along c.", "Up to 8 eV, the mean ε₂ of the transitions between bands has local peaks of 3.5 at 3.8 eV and 3.5 at 5.4 eV. For light polarised along c, the ε₂ of the transitions between bands is already over 1 at 0.3 eV, the lowest energy that is looked at, so no onset is given. A clear window, in which it stays under 1 just above the plasmon, is looked for only where the plasmon lies under 5 eV.", "At 633 nm, depending on the polarisation, it reflects 77% along a, 80% along b and 80% along c, a contrast of 3 points.", "Between 0.5 and 5 eV, a small sphere of it in water absorbs with its most prominent peak at 2.62 eV, where its cross-section for each volume is 123 μm² per μm³ and ε is −3.4 + 2.0i for the polarisation that absorbs most. The sphere's plasmon needs ε₁ near −3.5 and a small ε₂.", "From 3.94 eV to 5.46 eV, ε₁ is negative for one polarisation and positive for another, and that is the widest of several such stretches. But to count as hyperbolic it has to be larger in size than ε₂ in both, and no such range is 0.05 eV wide. Within that stretch it comes nearest at 5.28 eV, where ε is −0.28 + 3.8i along a, −0.66 + 2.6i along b and 1.0 + 3.4i along c."]}, "run_times": {"this_property": ["r²SCAN single point with independent-particle optics (10 atoms, 200 k-points, 100-point k-mesh for the optics, 202 bands, k·p interpolation between the k-points): 2.3 min on 4 vCPUs (Intel Xeon)."]}}